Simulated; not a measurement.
{"formula": "Ca2LaMoO6", "space_group": "P2_1/c", "property": "band gap", "method": {"name": "HSE06, without phonons or spin–orbit coupling", "program": "dft", "known_error": "In our one test on a magnet of a 4d or 5d metal HSE06's gap was about 2 eV wider than the measured one, and in 44 magnetic insulators of 3d metals it missed by 0.7 eV on average."}, "notes": ["The least direct gap is taken within one spin.", "HSE06's band edges were sought on its k-mesh, at points where the ground state's bands lie at or near their edges, and where its own levels pointed to a narrower gap. So a place that symmetry doesn't fix is usually taken from those bands, and is only rough.", "An atomic sphere holds only a third to three quarters of a 4d or 5d ion's spin.", "Coordinates of k are in the reciprocal axes of the conventional cell.", "The remaining notes are on the crystal's structure and ground state.", "The gap in r²SCAN+U may be too narrow, but a U on Mo or W can also open a gap in a crystal that is really a metal.", "r²SCAN+U can choose the wrong magnetic order, or give one to a crystal that really has none.", "A U can give moments to a compound with one d electron that really has none, as it does the metal SrVO₃, and VO₂, whose ions really pair."], "caution": "Some of these results are doubtful; see the notes after them.", "values": {"band_gap_eV": 1.33, "gap_type": "indirect", "valence_top_at": "zone-boundary point k = (0.5, 0, −1)", "conduction_bottom_at": "Γ", "least_direct_gap_eV": 1.63, "least_direct_gap_at": "near k = (0, 0, 0.33)", "sizes_of_the_largest_moments_within_atomic_spheres_μB": {"Mo": 0.52}}, "structure": {"cell": {"a": 5.608, "b": 5.982, "c": 9.962, "beta": 124.36}, "sites": [["Ca", "4e", 0.2282, 0.0523, 0.7378], ["La", "2a", 0, 0, 0], ["Mo", "2d", 0.5, 0, 0.5], ["O", "4e", 0.1694, 0.1598, 0.4568], ["O", "4e", 0.2492, 0.7198, 0.4148], ["O", "4e", 0.3999, 0.077, 0.2755]], "relaxed_in": "r²SCAN+U (U = 2.7 eV on Mo)", "starting_structure": "a calculated one from the Alexandria database"}, "ground_state": {"method": "r²SCAN+U", "program": "dft", "energy_above_hull_meV_per_atom": 85, "band_gap_eV": 0.97, "magnetic_order": "ferromagnetic", "kind_of_order_is_decided_in_this_method": false}, "notes_on_the_results": {"notes": ["Both edges belong to the majority spin.", "HSE06 can hold up moments and open a false gap in a compound of a 4d or 5d metal that is really a metal, as many ruthenates and molybdates are.", "The remaining notes are on the crystal's structure and ground state.", "The magnetic order is undecided, since the lowest states are too close to rank with confidence.", "The gap depends on the order: in r²SCAN+U and on the same k-points, another state, with opposed spins and no net moment, has a gap that is 0.37 eV wider."]}, "run_times": {"this_property": ["HSE06 single point with band energies, 2 runs (20 atoms, 36 k-points, bands at 8 k-points, spin-polarised): 86 s to 2.1 min each on 16 vCPUs.", "PBEsol+U single point, 2 runs (20 atoms, 12 k-points, spin-polarised): 19 to 23 s each on 4 vCPUs (Intel Xeon).", "PBEsol+U search for the lowest filling of the orbitals (20 atoms, 12 k-points, spin-polarised, light settings): 4.8 min on 4 vCPUs (Intel Xeon).", "Together these used 79 vCPU-minutes."]}}